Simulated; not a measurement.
{"formula": "Li2W2O7", "space_group": "P-1", "property": "electric field gradients and quadrupole couplings", "method": {"name": "r²SCAN", "program": "dft", "known_error": "In our tests on 74 crystals, 83 quadrupole couplings of various elements lay typically 10% from the measured ones, and within 25% four times in five, though small ones can be far off."}, "notes": ["The gradients are for atoms at rest. Vzz is the tensor's principal value of largest size. A coupling is the size of eQVzz/h, for the isotope's tabulated quadrupole moment Q (Stone, IAEA, INDC(NDS)-0833, 2021). A site's number counts its element's sites in the structure's order.", "Spin–orbit coupling is left out, which can move the gradients at and beside W. In our tests it moved some heavy elements' by next to nothing, and Bi's in Bi₂Se₃ by over half.", "We haven't compared a gradient at W1 and W2 with measurement, so the known error doesn't cover it.", "The remaining notes are on the crystal's structure and ground state.", "In a wide-gap oxide of Ti, V, Nb, Ta, Mo or W, the gap in r²SCAN is typically 0 to 15% below the measured edge of absorption, by our tests."], "caution": "Some of these results are doubtful; see the notes after them.", "values": {"sites": {"Li1": {"Vzz_1e21_V_per_m2": -0.113, "asymmetry": 0.42, "Vzz_axis": "at 24° to its shortest bond (to O)", "isotope": "7Li", "quadrupole_coupling_size_MHz": 0.109, "highest_NQR_line_MHz": 0.056}, "Li2": {"Vzz_1e21_V_per_m2": -0.091, "asymmetry": 0.82, "Vzz_axis": "at 36° to its shortest bond (to O)", "isotope": "7Li", "quadrupole_coupling_size_MHz": 0.088, "highest_NQR_line_MHz": 0.049}, "W1": {"Vzz_1e21_V_per_m2": -12.9, "asymmetry": 0.34}, "W2": {"Vzz_1e21_V_per_m2": 24.5, "asymmetry": 0.57}, "O1": {"Vzz_1e21_V_per_m2": -4.15, "asymmetry": 0.9, "isotope": "17O", "quadrupole_coupling_size_MHz": 2.57, "highest_NQR_line_MHz": 0.691}, "O2": {"Vzz_1e21_V_per_m2": -2.35, "asymmetry": 0.49, "isotope": "17O", "quadrupole_coupling_size_MHz": 1.46, "highest_NQR_line_MHz": 0.419}, "O3": {"Vzz_1e21_V_per_m2": -0.95, "asymmetry": 0.97, "isotope": "17O", "quadrupole_coupling_size_MHz": 0.589, "highest_NQR_line_MHz": 0.156}, "O4": {"Vzz_1e21_V_per_m2": -5.51, "asymmetry": 0.71, "isotope": "17O", "quadrupole_coupling_size_MHz": 3.41, "highest_NQR_line_MHz": 0.946}, "O5": {"Vzz_1e21_V_per_m2": -2.16, "asymmetry": 0.8, "isotope": "17O", "quadrupole_coupling_size_MHz": 1.33, "highest_NQR_line_MHz": 0.365}, "O6": {"Vzz_1e21_V_per_m2": 0.93, "asymmetry": 0.41, "isotope": "17O", "quadrupole_coupling_size_MHz": 0.573, "highest_NQR_line_MHz": 0.167}, "O7": {"Vzz_1e21_V_per_m2": 1.51, "asymmetry": 0.95, "isotope": "17O", "quadrupole_coupling_size_MHz": 0.937, "highest_NQR_line_MHz": 0.25}}}, "structure": {"cell": {"a": 5.06, "b": 7.05, "c": 8.33, "alpha": 69.66, "beta": 77.45, "gamma": 84.83}, "sites": [["Li", "2i", 0.1409, 0.5024, 0.2667], ["Li", "2i", 0.3094, 0.2393, 0.9046], ["W", "2i", 0.1873, 0.9508, 0.3354], ["W", "2i", 0.3017, 0.7465, 0.822], ["O", "2i", 0.0497, 0.1065, 0.1323], ["O", "2i", 0.0798, 0.7119, 0.3679], ["O", "2i", 0.1789, 0.5216, 0.8201], ["O", "2i", 0.1801, 0.9144, 0.5749], ["O", "2i", 0.353, 0.2523, 0.2999], ["O", "2i", 0.3554, 0.6868, 0.0362], ["O", "2i", 0.4608, 0.0622, 0.766]], "relaxed_in": "r²SCAN", "starting_structure": "a measured one from the Crystallography Open Database"}, "ground_state": {"method": "r²SCAN", "program": "dft", "energy_above_hull_meV_per_atom": 0, "magnetic_order": "none"}, "notes_on_the_results": {"notes": ["Where the asymmetry is near 1, Vzz's sign and axis say little."]}, "run_times": {"this_property": ["r²SCAN single point with electric field gradients (22 atoms, 160 k-points): 12 s on 16 vCPUs (AMD EPYC)."]}}